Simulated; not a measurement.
{"formula": "La8SnBi5", "space_group": "I-4", "property": "relaxed structure and formation energy", "method": {"name": "r²SCAN+rVV10", "program": "our DFT code", "known_error": "On compounds with a large volume per atom in our tests, it missed measured formation enthalpies by 0.06 eV per atom and volumes by 1.7% on average. Its competing phases and elements may have used any of our builds. Put on one zero, their energies agreed within 0.13 meV per atom in nine of ten, but about one magnetic run in fifty ended in another state."}, "notes": ["A learned potential took the relaxation's first steps, and DFT finished it. No distortion of lower symmetry was looked for, except any that an order of spins or orbitals brings, so the crystal may be unstable against one.", "The values with spin–orbit coupling rest on a further run, with no atom moved and the spins started along c. All the others leave it out. In our tests on six compounds, our DFT code and VASP differed by 0.01 eV per atom on average in the coupling's effect on the formation energy.", "The hull is built from a list of measured and predicted phases of these elements, in the same method. Most of those were relaxed by a learned potential and then loosely by DFT, which in a few left the potential's cell as it was.", "Without spin–orbit coupling, which lowers free atoms of Tl, Pb, Bi and Po, the cohesive energy is too high.", "The states at the Fermi level are averaged over about 0.1 eV.", "A label such as La1 counts that element's sites, in the structure's order.", "The formation energy is relative to double hcp La, grey Sn and rhombohedral Bi.", "Our list of phases has no other structure of this formula, so none was compared."], "caution": "Some of these results are doubtful; see the notes after them.", "values": {"formation_energy_eV_per_atom": -1.1, "energy_above_hull_meV_per_atom": 11, "cohesive_energy_eV_per_atom": 4.67, "band_gap_eV": 0.0, "states_at_fermi_level_per_eV_per_atom": 0.66, "unenhanced_sommerfeld_coefficient_mJ_per_K2_per_mol_of_atoms": 1.56, "density_g_per_cm3": 7.91, "volume_Å3_per_atom": 34.12, "magnetic_order": "ferromagnetic", "kind_of_order_is_decided_in_this_method": true, "net_moment_μB_per_formula_unit": 4.61, "formation_energy_with_spin_orbit_eV_per_atom": -1.086, "band_gap_with_spin_orbit_eV": 0.0, "states_at_fermi_level_with_spin_orbit_per_eV_per_atom": 0.63, "dimensions_of_bonding": 3, "is_polar": false, "nearest_neighbours_Å": {"La–Sn": 3.22, "La–Bi": 3.27}, "neighbours": {"La1": "5 Bi at 3.28 to 3.57 Å, 1 Sn at 3.52 Å and 3 La (1 at 3.75, 1 at 3.76 and 1 at 3.82 Å)", "La2": "1 Sn at 3.22 Å, 5 Bi at 3.27 to 3.57 Å and 3 La (1 at 3.75, 1 at 3.82 and 1 at 3.89 Å)", "Sn": "8 La (4 at 3.22 and 4 at 3.52 Å)", "Bi1": "8 La (4 at 3.28 and 4 at 3.57 Å)", "Bi2": "8 La at 3.27 to 3.57 Å"}, "lowest_mixture_of_other_formulas": [{"formula": "LaBi", "space_group": "Fm-3m", "share_of_atoms": 0.357, "formation_energy_eV_per_atom": -1.305, "structure_is_from": "the Materials Project"}, {"formula": "La2Bi", "space_group": "I4/mmm", "share_of_atoms": 0.321, "formation_energy_eV_per_atom": -0.93, "structure_is_from": "the Materials Project"}, {"formula": "La5Sn2Bi2", "space_group": "Cmce", "share_of_atoms": 0.321, "formation_energy_eV_per_atom": -1.078, "structure_is_from": "Alexandria"}], "energy_above_that_mixture_meV_per_atom": 11}, "structure": {"cell": {"a": 9.84, "c": 9.865}, "sites": [["La", "8g", 0.0693, 0.178, 0.3015], ["La", "8g", 0.0704, 0.3155, 0.9465], ["Sn", "2a", 0, 0, 0], ["Bi", "2c", 0, 0.5, 0.25], ["Bi", "8g", 0.1234, 0.2509, 0.6237]], "relaxed_in": "r²SCAN+rVV10", "before_relaxation": {"source": "a calculated one from the Alexandria database", "space_group": "I-4", "cell": {"a": 9.867, "c": 9.882}, "sites": [["La", "8g", 0.0703, 0.1767, 0.3004], ["La", "8g", 0.071, 0.3172, 0.9466], ["Sn", "2a", 0, 0, 0], ["Bi", "2c", 0, 0.5, 0.25], ["Bi", "8g", 0.1237, 0.2505, 0.6234]]}}, "notes_on_the_results": {"notes": ["The relaxed crystal is itself among the listed phases, one from Alexandria.", "DFT often gives a metal weak moments that the real one lacks, so this one's may not be real."]}, "run_times": {"relaxation_and_ground_state": ["The learned potential PET-MAD, first guess at the structure, which DFT may not use (14 atoms): 11 s on 4 vCPUs (AMD EPYC).", "Our DFT code, r²SCAN+rVV10 single point (14 atoms, 3×3×3 k-mesh, spin-polarised): 40 s on 4 vCPUs (AMD EPYC).", "Our DFT code, r²SCAN+rVV10 single point, 9 runs (14 atoms): from 9 s (96 k-points, light settings) to 2.5 min (96 k-points, spin-polarised, light settings) on 16 vCPUs (AMD EPYC), summing to 9.8 min.", "Our DFT code, r²SCAN+rVV10 relaxation, 2 runs (14 atoms, 96 k-points): 18 s (4 steps) and 54 s (spin-polarised, 5 steps) on 16 vCPUs (AMD EPYC).", "Our DFT code, r²SCAN+rVV10 single point with band energies, 2 runs (14 atoms, 192 k-points, spin-polarised): 41 s (bands at 3 k-points) and 91 s (bands at 89 k-points) on 16 vCPUs (AMD EPYC).", "Our DFT code, r²SCAN+rVV10 single point with density of states (14 atoms, 45 k-points, 360-point k-mesh for the density of states, spin-polarised): 40 s on 16 vCPUs (AMD EPYC).", "Our DFT code, r²SCAN+rVV10+SOC single point with density of states (14 atoms, 45 k-points, 360-point k-mesh for the density of states): 2.5 min on 16 vCPUs (AMD EPYC).", "Together these used 4.4 vCPU-hours."]}}